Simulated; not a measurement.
{"formula": "Cs4Dy3HoSe8", "space_group": "R-3m", "property": "effective masses", "method": {"name": "r²SCAN+rVV10 without spin–orbit coupling or phonons, as the bare bands' conductivity masses, averaged over each edge's carriers at 300 K", "program": "Our DFT code and BoltzTraP2 26.3.1", "known_error": "We have no test with 4f electrons in the core, and in our tests against HSE06 with spin–orbit coupling, r²SCAN's mean masses were 8% off for the electrons of 12 semiconductors and 13% off for the holes of nine, which were mostly too light."}, "notes": ["A carrier's mass is the harmonic mean over directions.", "The distance to the next band is the least at one k-point, among the states within 0.1 eV of the edge.", "Real 4f levels, which are left out, can lie within the gap, and then take the place of a band edge.", "Spin–orbit coupling splits a degenerate valence top, and can make the holes' density-of-states mass lighter.", "The calculated cell is nearly 4 copies of a smaller one. That folds the bands, so the next band can be the same one, brought from another wavevector.", "The remaining notes are on the crystal's structure and ground state.", "Dy and Ho are calculated as trivalent, with their 4f electrons held in the core, so those moments and levels are left out. Their PAW files are pslibrary's, regenerated with an added f projector that was set by agreement with VASP.", "The gap in r²SCAN+rVV10 is usually too narrow, but the 4f levels that are left out, above all Pr's and Tb's, can really lie inside a wide gap, and make the real one narrower still."], "values": {"electron_mass_mₑ": 0.46, "electron_masses_by_direction_mₑ": {"in the ab plane": 0.42, "along c": 0.56}, "electron_density_of_states_mass_mₑ": 1.1, "effective_density_of_conduction_states_at_300_K_per_cm3": 3e+19, "distance_to_the_next_conduction_band_eV": 0.0, "hole_mass_mₑ": 0.72, "hole_masses_by_direction_mₑ": {"in the ab plane": 0.51, "along c": 3.9}, "hole_density_of_states_mass_mₑ": 1.5, "effective_density_of_valence_states_at_300_K_per_cm3": 4.6e+19, "distance_to_the_next_valence_band_eV": 0.0}, "structure": {"cell": {"a": 8.392, "c": 24.925}, "sites": [["Cs", "3a", 0, 0, 0], ["Cs", "9e", 0.5, 0, 0], ["Dy", "9d", 0.5, 0, 0.5], ["Ho", "3b", 0, 0, 0.5], ["Se", "6c", 0, 0, 0.2289], ["Se", "18h", 0.1662, 0.8338, 0.5621]], "relaxed_in": "r²SCAN+rVV10", "starting_structure": "a calculated one from the Alexandria database"}, "ground_state": {"method": "r²SCAN+rVV10", "program": "our DFT code", "energy_above_hull_meV_per_atom": 3, "magnetic_order_without_4f_moments": "none"}, "notes_on_the_results": {"notes": ["Three bands meet at the conduction bottom, to within 5 meV.", "Two bands meet at the valence top, to within 5 meV."]}, "run_times": {"this_property": ["Our DFT code, r²SCAN+rVV10 single point with band energies, 6 runs (16 atoms, 25 k-points): from 5 s (bands at 17 k-points) to 3.0 min (bands at 320 k-points) on 16 vCPUs, summing to 4.2 min.", "BoltzTraP2, band interpolation and Boltzmann transport (16 atoms, 6 bands, 580 irreducible k-points): 9 s on 4 vCPUs (AMD EPYC).", "Together these used 68 vCPU-minutes."]}}